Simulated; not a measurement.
{"formula": "Cr3Pt5", "space_group": "Cmmm", "property": "magnetocrystalline anisotropy and orbital moments", "method": {"name": "r²SCAN with spin–orbit coupling, in the projected form, by second variation, summed by tetrahedra", "program": "dft", "known_error": "On 20 ferromagnetic metals in our tests, given their measured structures and orders, it had the measured easy direction for 16 and the anisotropy constant within a factor of two for 10, but another order can reverse its sign. r²SCAN has no unique form for spins that can tilt. On 60 random magnets with small cells, in the DFT code but with smearing, older PAW data and coarser k-meshes, the spin–orbit part in its multicollinear form, which we trust less, differed from the projected form's by a median of 21%, and had the other sign for 6. In the projected form, second variation came within 10% of self-consistent runs for 56 of the 58 of those that had both."}, "notes": ["The anisotropy field is 2K/M, the magnetic hardness is √(K/μ₀M²), and the bound on the energy product is for a coercivity as large as that field.", "With so heavy an element, second variation can be a third off a self-consistent result.", "The anisotropy is for 0 K, and includes the dipolar energy. We haven't tested the orbital moments against measurements.", "The remaining notes are on the crystal's structure and ground state.", "r²SCAN can give a metal moments that are too large, or that the real one lacks, and can choose the wrong order.", "r²SCAN's large moments on Cr made several metals' volumes over 5% too large in our tests."], "structure": {"cell": {"a": 7.766, "b": 7.704, "c": 3.902}, "sites": [["Cr", "2a", 0, 0, 0], ["Cr", "4h", 0.2548, 0, 0.5], ["Pt", "2b", 0.5, 0, 0], ["Pt", "4e", 0.25, 0.25, 0], ["Pt", "4j", 0, 0.2399, 0.5]], "relaxed_in": "r²SCAN", "starting_structure": "a calculated one from the Alexandria database"}, "values": {"anisotropy_constant_MJ_per_m3": 3.2, "anisotropy_energy_meV_per_magnetic_atom": 0.78, "easy_axis": "a", "hard_axis": "b", "direction_is_clear_of_the_k_point_error": true, "anisotropy_field_T": 26, "magnetic_hardness_parameter": 6.36, "bound_on_the_energy_product_kJ_per_m3": 20, "spin_magnetisation_T": 0.32, "orbital_moments_μB": {"spins along a": {"Cr1": 0.081, "Cr2": 0.093, "Pt1": -0.048, "Pt2": 0.048}, "spins along c": {"Cr1": 0.068, "Cr2": 0.105, "Pt1": -0.061, "Pt2": 0.011}}}, "ground_state": {"method": "r²SCAN", "program": "dft", "energy_above_hull_meV_per_atom": null, "magnetic_order": "ferrimagnetic"}, "notes_on_the_results": {"notes": ["In the calculated order, spins are opposed in all of the Cr1–Cr2 pairs at 2.78 Å and in none of the Cr2–Cr2 pairs at 3.81 Å. An element's sites are numbered as they come in the structure. The real crystal's pattern can be another.", "Spin–orbit coupling is added to the collinear state by second variation. In r²SCAN the spin moments within atomic spheres are Cr1 −3.07, Cr2 3.09, Pt1 0.08, Pt2 −0.04 μB.", "The easiest direction is a. Spins along c cost 0.78 meV per magnetic atom more, and along b, the hardest, 1.97. The barrier between the first two is K = 3.20 MJ/m³, to within about 0.33 from the k-points and how they are summed.", "In meV per magnetic atom, the energy along c less that along a is made of +0.94 from spin–orbit coupling in second variation with smearing, −0.16 from removing the smearing and +0.00 from the dipolar fields between the atoms (without a sample's shape). Half the change in each element's spin–orbit energy is Cr +0.04, Pt +1.01. That splits what two elements cause together equally between them, and would add up to the first part if second order were exact.", "Orbital moments are means over a site's atoms, projected on orthogonalised (Löwdin) atomic orbitals, in second variation, and positive where parallel to the atom's spin.", "The dipolar part is summed over the spin density of the run without spin–orbit coupling. It leaves out each atom's field on itself, taking an atom to be all the points that lie nearest to it.", "In its projected form, r²SCAN sees the spin density only along the direction that is being tested, so a tilt of the spins away from that direction has no exchange field.", "The finest k-mesh has 11,664 points. The directions' energies are summed on it by tetrahedra, which have no smearing but converge more slowly with the k-mesh. The density, the spin and orbital moments and the elements' shares have a Gaussian smearing of 0.1 eV. The PAW data and the cutoff, of 627 eV, are the defaults of the DFT code.", "The remaining notes are on the crystal's structure and ground state.", "The energy above the hull isn't given."]}, "run_times": {"this_property": ["r²SCAN single point (8 atoms, 432 k-points, spin-polarised): 16 s on 8 vCPUs (Intel Xeon).", "NumPy and SciPy, dipolar sum over the spin density: 3 s on 8 vCPUs (Intel Xeon).", "r²SCAN single point with force-theorem magnetic anisotropy, continued from the converged state, 2 runs (8 atoms, 432 k-points, spin-polarised): 3.0 min (3,456-point k-mesh for the non-self-consistent bands) and 8.2 min (11,664-point k-mesh for the non-self-consistent bands) on 8 vCPUs (Intel Xeon).", "Together these used 92 vCPU-minutes."]}}